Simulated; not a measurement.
{"formula": "Ba3In2Sn2", "space_group": "C2/m", "property": "Bader charges", "method": {"name": "r²SCAN, with Bader's analysis of the density", "program": "our DFT code", "known_error": "In our tests on over 100 crystals, our DFT code's and VASP's mean charges of an element differed by 0.01 e in the median, and by about 0.3 e at most, in perchlorates, where our DFT code's match a calculation with all the electrons."}, "notes": ["Sites are numbered by element in the order of the structure's list, and are given only where an element's atoms differ by 0.05 e or more.", "A Bader charge is not an oxidation state: in a salt it's usually smaller, and in an alloy it also counts how the atoms share the space.", "Our own script averages the atoms' charges, and gives any maximum of the density on a bond between two like atoms of a non-metal or metalloid to those atoms.", "Electrons between the atoms, as in an electride, count as an atom's unless the density has a maximum there.", "The values leave out spin–orbit coupling."], "caution": "The crystal's structure or ground state is in some doubt; see the notes after the results.", "values": {"mean_charges_e": {"Ba": 1.22, "In": -0.65, "Sn": -1.18}, "charges_of_unlike_sites_e": {"Ba1": 1.27, "Ba2": 1.2}, "mean_basin_volumes_Å3": {"Ba": 32.5, "In": 37.9, "Sn": 48.1}}, "structure": {"cell": {"a": 12.906, "b": 5.113, "c": 8.939, "beta": 113.98}, "sites": [["Ba", "2a", 0, 0, 0], ["Ba", "4i", 0.1762, 0, 0.6257], ["In", "4i", 0.3065, 0, 0.0646], ["Sn", "4i", 0.4773, 0, 0.6577]], "relaxed_in": "r²SCAN", "starting_structure": "a calculated one from the Alexandria database"}, "ground_state": {"method": "r²SCAN", "program": "our DFT code", "energy_above_hull_meV_per_atom": 69, "magnetic_order": "none"}, "notes_on_the_results": {"notes": ["The remaining notes are on the crystal's structure and ground state.", "Another structure of this formula, one built by analogy with a form of Ba₃Al₂Sn₂, in space group Immm, lies 51 meV per atom below the crystal."]}, "run_times": {"this_property": ["Our DFT code, r²SCAN single point with Bader charges (7 atoms, 392 k-points): 9 s on 16 vCPUs (AMD EPYC)."]}}